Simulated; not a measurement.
{"formula": "SrAu", "space_group": "P2_1/m", "property": "plasma frequency and Fermi velocity", "method": {"name": "r²SCAN", "program": "The DFT code and BoltzTraP2 26.3.1", "known_error": "In our tests on 28 metals, its plasma frequencies missed the measured ones by 13% in the median and were mostly too high, most of all in the magnets Fe and FeSn, at 1.7 and 2.6 times the measured."}, "notes": ["BoltzTraP2 interpolated the bands from 2822 irreducible k-points. The sums over the Fermi surface are at 300 K, without spin–orbit coupling. The plasma frequency is Drude's, unscreened. All electrons are taken to have one mean free path λ, which isn't calculated. Correlations that make electrons heavier are left out."], "values": {"plasma_frequency_eV": 2.85, "rms_fermi_velocity_1e5_m_per_s": 4.22, "resistivity_times_mean_free_path_1e-16_ohm_m2": 28.0, "lowest_plasma_frequency_eV": 2.18, "highest_plasma_frequency_eV": 3.53, "resistivity_times_mean_free_path_along_best_axis_1e-16_ohm_m2": 20.1, "resistivity_times_mean_free_path_along_worst_axis_1e-16_ohm_m2": 41.4}, "structure": {"cell": {"a": 6.182, "b": 4.726, "c": 40.369, "beta": 94.25}, "sites": [["Sr", "2e", 0.0279, 0.25, 0.0862], ["Sr", "2e", 0.4587, 0.25, 0.8861], ["Sr", "2e", 0.555, 0.25, 0.5863], ["Sr", "2e", 0.6513, 0.25, 0.2864], ["Sr", "2e", 0.654, 0.25, 0.7863], ["Sr", "2e", 0.7503, 0.25, 0.4863], ["Sr", "2e", 0.7365, 0.25, 0.9863], ["Sr", "2e", 0.8467, 0.25, 0.1863], ["Sr", "2e", 0.8351, 0.25, 0.6861], ["Sr", "2e", 0.9312, 0.25, 0.3861], ["Au", "2e", 0.0418, 0.25, 0.5577], ["Au", "2e", 0.1382, 0.25, 0.2577], ["Au", "2e", 0.1402, 0.25, 0.7578], ["Au", "2e", 0.2232, 0.25, 0.9577], ["Au", "2e", 0.2363, 0.25, 0.4579], ["Au", "2e", 0.3323, 0.25, 0.1577], ["Au", "2e", 0.3217, 0.25, 0.6579], ["Au", "2e", 0.4176, 0.25, 0.3579], ["Au", "2e", 0.5138, 0.25, 0.0578], ["Au", "2e", 0.9455, 0.25, 0.8578]], "relaxed_in": "r²SCAN", "starting_structure": "a measured one from the Crystallography Open Database"}, "ground_state": {"method": "r²SCAN", "program": "dft", "energy_above_hull_meV_per_atom": 0, "magnetic_order": "none"}, "notes_on_the_results": {"notes": ["The plasma frequency is 3.53 eV along b, 2.66 at 7° from a and 2.18 at 7° from the normal to the ab plane, with a root mean square of 2.85. On their own k-mesh, these sums have 0.51 states per eV and atom at the Fermi level.", "The resistivity times λ is 20.1 × 10⁻¹⁶ Ω m² along b, 30.1 at 12° from a and 41.4 at 12° from the normal to the ab plane, with a harmonic mean of 28.0."]}, "run_times": {"this_property": ["r²SCAN single point with band energies, 23 runs (40 atoms, 50 k-points): from 39 s (bands at 23 k-points) to 6.5 min (bands at 320 k-points) on 16 vCPUs (AMD EPYC), summing to 1.8 h.", "BoltzTraP2, band interpolation and Boltzmann transport, 6 runs (40 atoms, 20 bands): from 2 s (23 irreducible k-points) to 41 s (2,822 irreducible k-points) on 4 vCPUs (Intel Xeon), summing to 60 s.", "Together these used 28 vCPU-hours."]}}